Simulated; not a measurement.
{"formula": "Ba8Ca3Nb5O24", "space_group": "I4/mmm", "property": "electric field gradients and quadrupole couplings", "method": {"name": "r²SCAN", "program": "dft", "known_error": "In our tests on 74 crystals, none a known magnet or with a U, 83 quadrupole couplings lay typically 10% from the measured ones, but small ones can be far off, and in four salts with nearly degenerate d orbitals Fe's Mössbauer splittings were mostly 1.6 to 3 times too large."}, "notes": ["The gradients are for atoms at rest. Vzz is the tensor's principal value of largest size. A coupling is the size of eQVzz/h, for the isotope's tabulated quadrupole moment Q (Stone, IAEA, INDC(NDS)-0833, 2021). A site's number counts its element's sites in the structure's order.", "The gradients are those of the magnetic state, whose order, uneven filling of the orbitals or slight distortion can give a site a gradient or an asymmetry that the structure's symmetry forbids. Where it makes a site's atoms differ, the largest is given. An NQR line leaves out the hyperfine field of that order, which would split it.", "The remaining notes are on the crystal's structure and ground state.", "Without a U, r²SCAN can turn an insulating oxide or halide with moments into a metal.", "r²SCAN can give a metal moments that are too large, or that the real one lacks, and can choose the wrong order."], "caution": "The crystal's structure or ground state is in some doubt; see the notes after the results.", "values": {"sites": {"Ba": {"Vzz_1e21_V_per_m2": 3.95, "asymmetry": 0.8, "isotope": "137Ba", "quadrupole_coupling_size_MHz": 22.5, "highest_NQR_line_MHz": 12.4}, "Ca1": {"Vzz_1e21_V_per_m2": 2.54, "asymmetry": 0.0, "isotope": "43Ca", "quadrupole_coupling_size_MHz": 2.51, "highest_NQR_line_MHz": 0.537}, "Ca2": {"Vzz_1e21_V_per_m2": 0.63, "asymmetry": 0.0, "isotope": "43Ca", "quadrupole_coupling_size_MHz": 0.626, "highest_NQR_line_MHz": 0.134}, "Nb1": {"Vzz_1e21_V_per_m2": -13.9, "asymmetry": 0.0, "Vzz_axis": "along c (towards a neighbouring O)", "isotope": "93Nb", "quadrupole_coupling_size_MHz": 108, "highest_NQR_line_MHz": 17.9}, "Nb2": {"Vzz_1e21_V_per_m2": 24.1, "asymmetry": 0.11, "Vzz_axis": "at right angles to c (towards a neighbouring O)", "isotope": "93Nb", "quadrupole_coupling_size_MHz": 187, "highest_NQR_line_MHz": 31.1}, "Nb3": {"Vzz_1e21_V_per_m2": 16.0, "asymmetry": 0.0, "Vzz_axis": "along c (towards a neighbouring O)", "isotope": "93Nb", "quadrupole_coupling_size_MHz": 124, "highest_NQR_line_MHz": 20.6}, "O1": {"Vzz_1e21_V_per_m2": -0.98, "asymmetry": 0.0, "isotope": "17O", "quadrupole_coupling_size_MHz": 0.608, "highest_NQR_line_MHz": 0.182}, "O2": {"Vzz_1e21_V_per_m2": -0.18, "asymmetry": 0.0, "isotope": "17O", "quadrupole_coupling_size_MHz": 0.109, "highest_NQR_line_MHz": 0.033}, "O3": {"Vzz_1e21_V_per_m2": -2.88, "asymmetry": 0.74, "isotope": "17O", "quadrupole_coupling_size_MHz": 1.78, "highest_NQR_line_MHz": 0.492}, "O4": {"Vzz_1e21_V_per_m2": -3.35, "asymmetry": 0.76, "isotope": "17O", "quadrupole_coupling_size_MHz": 2.07, "highest_NQR_line_MHz": 0.571}, "O5": {"Vzz_1e21_V_per_m2": 3.1, "asymmetry": 0.46, "isotope": "17O", "quadrupole_coupling_size_MHz": 1.92, "highest_NQR_line_MHz": 0.553}, "O6": {"Vzz_1e21_V_per_m2": -3.44, "asymmetry": 0.78, "isotope": "17O", "quadrupole_coupling_size_MHz": 2.13, "highest_NQR_line_MHz": 0.585}}}, "structure": {"cell": {"a": 8.381, "c": 17.026}, "sites": [["Ba", "16m", 0.2474, 0.2474, 0.3757], ["Ca", "2a", 0, 0, 0], ["Ca", "4d", 0, 0.5, 0.25], ["Nb", "2b", 0, 0, 0.5], ["Nb", "4c", 0, 0.5, 0], ["Nb", "4e", 0, 0, 0.2469], ["O", "4e", 0, 0, 0.1362], ["O", "4e", 0, 0, 0.3854], ["O", "8g", 0, 0.5, 0.1148], ["O", "8i", 0.2685, 0, 0], ["O", "8j", 0.2554, 0.5, 0], ["O", "16n", 0, 0.2315, 0.2608]], "relaxed_in": "r²SCAN", "starting_structure": "a calculated one from the Materials Project"}, "ground_state": {"method": "r²SCAN", "program": "dft", "energy_above_hull_meV_per_atom": 36, "magnetic_order": "ferromagnetic"}, "notes_on_the_results": {"notes": ["By Löwdin's projections, Nb1's d orbitals hold 3.08 electrons, and dxy + dx²−y² − (dxz + dyz)/2 − dz² is −0.10, with z along the axis of Vzz; Nb2's d orbitals hold 3.08 electrons, and dxy + dx²−y² − (dxz + dyz)/2 − dz² is +0.12, with z along the axis of Vzz; Nb3's d orbitals hold 3.10 electrons, and dxy + dx²−y² − (dxz + dyz)/2 − dz² is +0.02, with z along the axis of Vzz. These counts move charge from anions to cations, so they compare only between sites with like neighbours, and to about 0.03 electron. A positive imbalance makes Vzz more positive, but uneven p orbitals, which aren't counted, often outweigh it.", "At Ba, Ca1, Ca2, O1, O2, O3, O4, O5 and O6, a coarser mesh of k-points may change the gradient by up to a quarter, or by 0.04 × 10²¹ V/m² where it is small.", "The remaining notes are on the crystal's structure and ground state.", "The ground state's Fermi level lies about 0.3 eV below a gap of about 2.7 eV, with 1 hole between them for every 40 atoms. A functional without exact exchange, or a high symmetry, can spread out a carrier that the real crystal traps."]}, "run_times": {"this_property": ["r²SCAN single point with electric field gradients, 2 runs (40 atoms, spin-polarised): 66 s (5×5×5 k-mesh) and 1.7 min (200 k-points) on 16 vCPUs (AMD EPYC).", "r²SCAN single point (40 atoms, 147 k-points, spin-polarised): 97 s on 16 vCPUs (AMD EPYC).", "Together these used 70 vCPU-minutes."]}}